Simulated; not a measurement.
{"formula": "YCoNi2Ga4", "space_group": "R-3m", "property": "magnetic moments under pressure", "method": {"name": "r²SCAN, from cells of slightly less and more volume with the shape and atoms relaxed, at 0 K", "program": "dft", "known_error": "In our tests of r²SCAN on three strongly magnetic metals, the net moment's fall with pressure was within 12% of the measured one in two of them, but three times too small in YFe₂, and in 29 crystals whose d ln m/d ln V was 1 or more, another meta-GGA found no magnetic order in half, and typically differed by a factor of two in the rest."}, "notes": ["The remaining notes are on the crystal's structure and ground state.", "r²SCAN puts the magnetic metals Cr, Fe and Co too low in energy beside many of their compounds, so one that has been made can seem unstable, most of all where that element is among its competing phases.", "r²SCAN can give a metal moments that are too large, or that the real one lacks, and can choose the wrong order."], "caution": "The crystal's structure or ground state is in some doubt; see the notes after the results.", "structure": {"cell": {"a": 4.034, "c": 25.63}, "sites": [["Y", "3a", 0, 0, 0], ["Co", "3b", 0, 0, 0.5], ["Ni", "6c", 0, 0, 0.2319], ["Ga", "6c", 0, 0, 0.1323], ["Ga", "6c", 0, 0, 0.4045]], "relaxed_in": "r²SCAN", "starting_structure": "a calculated one from the Alexandria database"}, "values": {"log_moment_slope_with_log_volume": 1.2, "hydrostatic_bulk_modulus_GPa": 114}, "ground_state": {"method": "r²SCAN", "program": "dft", "energy_above_hull_meV_per_atom": 59, "magnetic_order": "antiferromagnetic"}, "notes_on_the_results": {"notes": ["With 2% less and more volume (steps of 0.02 in ln V), and the shape and atoms relaxed, in the same magnetic order, the pressure changes by +2.38 and −2.17 GPa, which is a bulk modulus of 114 GPa. Each 1% of volume changes a by 0.26% and c by 0.48%.", "The integral of the spin density's size, which is 0.22 μB per atom, changes by −2.45% when squeezed and by +2.36% when stretched, so d ln m/d ln V is 1.20.", "The remaining notes are on the crystal's structure and ground state.", "In its magnetic order, a distortion strains the crystal by up to 0.2%, which is averaged out in the structure that is given."]}, "run_times": {"this_property": ["r²SCAN relaxation in a fixed cell, 7 runs (16 atoms, 392 k-points, spin-polarised): from 84 s (3 steps) to 3.8 min (4 steps) on 16 vCPUs (Intel Xeon), summing to 16 min."]}}